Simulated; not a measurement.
{"formula": "HfMnAs2", "space_group": "P-6m2", "property": "plasma frequency and Fermi velocity", "method": {"name": "r²SCAN", "program": "The DFT code and BoltzTraP2 26.3.1", "known_error": "In our tests on 28 metals, its plasma frequencies missed the measured ones by 13% in the median and were mostly too high, most of all in the magnets Fe and FeSn, at 1.7 and 2.6 times the measured."}, "notes": ["BoltzTraP2 interpolated the bands from 456 irreducible k-points. The sums over the Fermi surface are at 300 K, without spin–orbit coupling. The plasma frequency is Drude's, unscreened. All electrons are taken to have one mean free path λ, which isn't calculated. Correlations that make electrons heavier are left out.", "These are the figures of the magnetic order that is given, and can change much with that order.", "The remaining notes are on the crystal's structure and ground state.", "r²SCAN can give a metal moments that are too large, or that the real one lacks, and can choose the wrong order."], "structure": {"cell": {"a": 3.789, "c": 12.165}, "sites": [["Hf", "2g", 0, 0, 0.3655], ["Mn", "2h", "1/3", "2/3", 0.1235], ["As", "1a", 0, 0, 0], ["As", "1d", "1/3", "2/3", 0.5], ["As", "2i", "2/3", "1/3", 0.2365]], "relaxed_in": "r²SCAN", "starting_structure": "a calculated one from the Open Quantum Materials Database"}, "values": {"plasma_frequency_eV": 2.51, "rms_fermi_velocity_1e5_m_per_s": 3.25, "resistivity_times_mean_free_path_1e-16_ohm_m2": 27.4, "lowest_plasma_frequency_eV": 1.7, "highest_plasma_frequency_eV": 2.84, "resistivity_times_mean_free_path_along_best_axis_1e-16_ohm_m2": 21.7, "resistivity_times_mean_free_path_along_worst_axis_1e-16_ohm_m2": 58.7}, "ground_state": {"method": "r²SCAN", "program": "dft", "energy_above_hull_meV_per_atom": 98, "magnetic_order": "antiferromagnetic"}, "notes_on_the_results": {"notes": ["The plasma frequency is 2.84 eV in the ab plane and 1.70 along c, with a root mean square of 2.51. On their own k-mesh, these sums have 0.43 states per eV and atom at the Fermi level.", "The resistivity times λ is 21.7 × 10⁻¹⁶ Ω m² in the ab plane and 58.7 along c, with a harmonic mean of 27.4.", "The remaining notes are on the crystal's structure and ground state.", "The crystal lies 98 meV per atom above another structure of this formula, one from our own calculations in space group P-3m1."]}, "run_times": {"this_property": ["r²SCAN single point with band energies, 7 runs (16 atoms, 392 k-points, spin-polarised): from 20 s (bands at 38 k-points) to 3.8 min (bands at 456 k-points) on 16 vCPUs, summing to 11 min.", "BoltzTraP2, band interpolation and Boltzmann transport, 4 runs (16 atoms, 18 bands): from 6 s (38 irreducible k-points) to 9 s (456 irreducible k-points) on 4 vCPUs (Intel Xeon), summing to 30 s.", "Together these used 3.0 vCPU-hours."]}}